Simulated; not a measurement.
{"formula": "Rb3Y(AsO4)2", "space_group": "P-3m1", "property": "Bader charges", "method": {"name": "r²SCAN, with Bader's analysis of the density", "program": "our DFT code", "known_error": "In our tests on over 100 crystals, our DFT code's and VASP's mean charges of an element differed by 0.01 e in the median, and by about 0.3 e at most, in perchlorates, where our DFT code's match a calculation with all the electrons."}, "notes": ["Sites are numbered by element in the order of the structure's list, and are given only where an element's atoms differ by 0.05 e or more.", "A Bader charge is not an oxidation state: in a salt it's usually smaller, and in an alloy it also counts how the atoms share the space.", "Our own script averages the atoms' charges, and gives any maximum of the density on a bond between two like atoms of a non-metal or metalloid to those atoms.", "The remaining notes are on the crystal's structure and ground state.", "The gap in r²SCAN is typically 20 to 30% too narrow, by our tests."], "structure": {"cell": {"a": 5.922, "c": 7.964}, "sites": [["Rb", "1a", 0, 0, 0], ["Rb", "2d", "1/3", "2/3", 0.285], ["Y", "1b", 0, 0, 0.5], ["As", "2d", "1/3", "2/3", 0.7408], ["O", "2d", "1/3", "2/3", 0.948], ["O", "6i", 0.1784, 0.8216, 0.6632]], "relaxed_in": "r²SCAN", "starting_structure": "a calculated one, made by putting other elements into a structure from the Materials Project or the Crystallography Open Database and relaxing it with the learned potential PET-OMat"}, "values": {"mean_charges_e": {"Rb": 0.87, "Y": 2.32, "As": 2.81, "O": -1.32}, "charges_of_unlike_sites_e": {"O1": -1.26, "O2": -1.34}, "mean_basin_volumes_Å3": {"Rb": 25.3, "Y": 12.4, "As": 7.7, "O": 17.3}}, "ground_state": {"method": "r²SCAN", "program": "our DFT code", "energy_above_hull_meV_per_atom": 7, "magnetic_order": "none"}, "notes_on_the_results": {"notes": ["The remaining notes are on the crystal's structure and ground state.", "The crystal lies 7 meV per atom above another structure of this formula, one built by analogy with a form of K₃LaAs₂O₈, in space group P2_1/m."]}, "run_times": {"this_property": ["Our DFT code, r²SCAN single point with Bader charges (14 atoms, 240 k-points): 21 s on 4 vCPUs (Intel Xeon)."]}}